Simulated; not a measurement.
{"formula": "AgScS2", "space_group": "P-3m1", "property": "point defect", "of": {"defect": "P on S's site"}, "method": {"name": "HSE06 supercell at one k-point, with the atoms held where r²SCAN left them after a search in PBEsol, and corrected for its size", "program": "VASP 6.6.1, with our DFT code for the band gap and the permittivities, and pydefect 0.10.1 for the correction"}, "notes": ["Charges from +3 to −1 were calculated, in a supercell of 48 atoms whose images lie 9.8 Å apart. There, at one mean-value k-point, away from Γ, VASP relaxed 18 defect structures with PBEsol, and then, with r²SCAN, the best at each charge that the defect held. A relaxation stops, often at its first step in the second functional, once it is predicted to gain under 4 meV more in the first or 8 meV in the second, and that gain is counted. One that runs out of steps may have up to 50 meV left. The size correction (after Kumagai and Oba) uses a static permittivity of 15 to 30 by axis.", "Each charge's spin was chosen at a k-point that splits degenerate levels, and in PBEsol unless another came close there, so a higher one may be the true one. Only the nearest neighbours are listed, so longer bonds may be left out.", "The remaining notes are on the crystal's structure and ground state.", "r²SCAN puts Cu's and Ag's filled d levels too high, so such a compound's gap is typically 0.6 to 1.1 eV too narrow, and can close."], "caution": "Some of these results are doubtful; see the notes after them.", "structure": {"cell": {"a": 3.718, "c": 6.434}, "sites": [["Ag", "1a", 0, 0, 0], ["Sc", "1b", 0, 0, 0.5], ["S", "2d", "1/3", "2/3", 0.2739]], "relaxed_in": "r²SCAN", "starting_structure": "a calculated one from the Open Quantum Materials Database"}, "values": {"host_band_gap_eV": 1.94, "stable_charges": [1, 0, -1], "transition_levels": [{"charges": "+1/0", "above_valence_band_eV": 0.16, "below_conduction_band_eV": 1.77}, {"charges": "0/-1", "above_valence_band_eV": 0.4, "below_conduction_band_eV": 1.54}]}, "ground_state": {"method": "r²SCAN", "program": "our DFT code", "energy_above_hull_meV_per_atom": 0, "magnetic_order": "none"}, "notes_on_the_results": {"notes": ["VASP then ran HSE06 on five of the defect's structures and on the perfect cell, with the atoms held. Those are the states that were stable in r²SCAN or might become so, and the hybrid hasn't tested any other charge. The valence-band top is the perfect cell's highest level, moved by r²SCAN's step from its k-point to the true top, and the gap of 1.9 eV is HSE06's by our DFT code.", "As the Fermi level rises through the gap, the defect's charge goes from +1 to 0, then −1. (+1/0) lies 0.16 eV above the valence-band top and 1.77 eV below the conduction-band bottom. (0/−1) lies 0.40 eV above the valence-band top and 1.54 eV below the conduction-band bottom.", "Counting from the valence-band top, the study from r²SCAN's energies, in the same gap, has (+2/+1) at 0.09 eV; (+1/0) at 0.27 eV; (0/−1) at 0.50 eV. Not all of that study's levels are settled.", "At a charge of −1, it has 3 Ag at 2.54 Å and 3 Sc at 2.59 Å, where S had 3 Sc at 2.59 Å and 3 Ag at 2.78 Å. At a charge of 0, with one unpaired electron and 37% of the atoms' spin on one P and one Ag, it has 3 Ag at 2.54 Å and 3 Sc at 2.64 Å, where S had 3 Sc at 2.59 Å and 3 Ag at 2.78 Å. At a charge of +1, with two unpaired electrons, it has 3 Ag at 2.50 to 2.53 Å and 3 Sc at 2.71 to 2.76 Å, where S had 3 Sc at 2.59 Å and 3 Ag at 2.78 Å.", "Another form of this crystal is 4 meV per atom lower, so this one may be unstable to a distortion that this supercell can't hold."], "on_the_method": {"known_error": "Only two deep acceptors' levels were checked, which were 0.06 and 0.13 eV deeper than measured."}}, "run_times": {"this_property": ["Our DFT code, r²SCAN single point (4 atoms, 144 k-points): 7 s on 4 vCPUs (Intel Xeon).", "Our DFT code, HSE06 single point with band energies (4 atoms, 243 k-points, bands at 3 k-points): 30 s on 16 vCPUs (Intel Xeon).", "Our DFT code, r²SCAN single point with band energies (4 atoms, 288 k-points, bands at 4 k-points): 8 s on 4 vCPUs (Intel Xeon).", "Our DFT code, r²SCAN DFPT Γ-point phonons, permittivity and Born charges with their ground state (4 atoms, 243 k-points, further k-points of its own for the field's response): 41 s on 4 vCPUs (AMD EPYC).", "Our DFT code, r²SCAN DFPT Γ-point phonons with their ground state (4 atoms, 972 k-points): 13 s on 16 vCPUs (AMD EPYC).", "pydefect, finite-size charge corrections, 25 runs: 2 to 3 s each on 4 vCPUs (AMD EPYC), summing to 54 s.", "Its runs, timed or not, include those on the perfect crystal, and the semilocal search for the defect's structures."]}}